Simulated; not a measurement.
{"formula": "Li3BiMg2O6", "space_group": "C2/m", "property": "band gap", "method": {"name": "HSE06, without phonons or spin–orbit coupling, but for the values that name the coupling", "program": "dft", "known_error": "In our tests on 150 semiconductors to which it gave 1 to 4 eV, HSE06 missed the measured gap by 0.3 eV on average, and was up to about 1 eV too narrow in ionic ones."}, "notes": ["The change that spin–orbit coupling makes to the gap is from HSE06 made self-consistent with it.", "Coordinates of k are in the reciprocal axes of the conventional cell."], "structure": {"cell": {"a": 5.286, "b": 9.17, "c": 5.218, "beta": 109.47}, "sites": [["Li", "2a", 0, 0, 0], ["Li", "4g", 0, 0.3242, 0], ["Bi", "2d", 0, 0.5, 0.5], ["Mg", "4h", 0, 0.1664, 0.5], ["O", "4i", 0.2444, 0, 0.7321], ["O", "8j", 0.2433, 0.3336, 0.7347]], "relaxed_in": "r²SCAN", "starting_structure": "a calculated one from the Open Quantum Materials Database"}, "values": {"band_gap_eV": 3.73, "gap_type": "indirect", "valence_top_at": "zone-boundary point k = (0, 1, 0)", "conduction_bottom_at": "Γ", "least_direct_gap_eV": 3.92, "least_direct_gap_at": "Γ", "band_gap_with_spin_orbit_eV": 3.75, "least_direct_gap_with_spin_orbit_eV": 3.95}, "ground_state": {"method": "r²SCAN", "program": "dft", "energy_above_hull_meV_per_atom": 0, "band_gap_eV": 2.78, "band_gap_with_spin_orbit_eV": 2.81, "magnetic_order": "none"}, "run_times": {"this_property": ["HSE06 single point with band energies (12 atoms, 100 k-points, bands at 5 k-points): 13 s on 16 vCPUs (Intel Xeon).", "HSE06 single point (12 atoms, 36 k-points): 7 s on 16 vCPUs (AMD EPYC).", "HSE06+SOC single point (12 atoms, 36 k-points): 42 s on 16 vCPUs (Intel Xeon).", "Together these used 17 vCPU-minutes."]}}